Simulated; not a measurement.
{"formula": "Bi3ScSe6", "space_group": "P2_1/m", "property": "band gap under pressure", "method": {"name": "r²SCAN+rVV10, from cells of slightly less and more volume with the shape and atoms relaxed, at 0 K", "program": "dft", "known_error": "In our tests of r²SCAN on nine mostly stiff crystals without moments, the gap's dE/d ln V was on average 1.0 eV from the measured one and its dE/dP 7 meV per GPa, though a soft crystal's error per GPa can be many times that."}, "notes": ["The remaining notes are on the crystal's structure and ground state.", "The ground state's band edges weren't searched for again with spin–orbit coupling, so its gap with that may be too wide. The ground state's two gaps alone don't show whether spin–orbit coupling has inverted the bands.", "Without spin–orbit coupling, the gap in r²SCAN+rVV10 of a compound of Pb, Bi or Po can be far wider than the real one, as it is in PbTe and Bi₂Te₃.", "With spin–orbit coupling a gap in r²SCAN+rVV10 is usually too narrow, unless the bands are inverted, so it needn't be nearer the real one than the gap without."], "caution": "Some of these results are doubtful; see the notes after them.", "values": {"gap_slope_with_pressure_meV_per_GPa": null, "gap_slope_with_log_volume_eV": null, "least_direct_gap_slope_with_log_volume_eV": null, "hydrostatic_bulk_modulus_GPa": 39.2}, "structure": {"cell": {"a": 11.998, "b": 4.002, "c": 11.853, "beta": 106.01}, "sites": [["Bi", "2e", 0.018, 0.25, 0.3062], ["Bi", "2e", 0.4102, 0.25, 0.8518], ["Bi", "2e", 0.6626, 0.25, 0.5791], ["Sc", "2e", 0.8193, 0.25, 0.9659], ["Se", "2e", 0.0402, 0.25, 0.9043], ["Se", "2e", 0.2102, 0.25, 0.2216], ["Se", "2e", 0.3768, 0.25, 0.0726], ["Se", "2e", 0.4082, 0.25, 0.5886], ["Se", "2e", 0.7534, 0.25, 0.1869], ["Se", "2e", 0.8786, 0.25, 0.5279]], "relaxed_in": "r²SCAN+rVV10", "starting_structure": "a calculated one from the Alexandria database"}, "ground_state": {"method": "r²SCAN+rVV10", "program": "dft", "energy_above_hull_meV_per_atom": 85, "band_gap_eV": 0.91, "band_gap_with_spin_orbit_eV": 0.35, "magnetic_order": "none"}, "notes_on_the_results": {"notes": ["With 2% less and more volume (steps of 0.02 in ln V), and the shape and atoms relaxed, the pressure changes by +0.85 and −0.72 GPa, which is a bulk modulus of 39.2 GPa. Each 1% of volume changes a by 0.17%, b by 0.27% and c by 0.56%, and the angles too.", "The r²SCAN+rVV10 gap changes by −32 meV when squeezed and by +24 meV when stretched. Those make no single slope. The squeezed side alone gives a dE/d ln V of 1.61 eV and the stretched side 1.20, and neither counts as a result.", "The least direct gap changes by −73 meV when squeezed and by +16 meV when stretched. Those make no single slope. The squeezed side alone gives a dE/d ln V of 3.63 eV and the stretched side 0.80, and neither counts as a result.", "Spin–orbit coupling more than halves the gap in r²SCAN+rVV10, so these values, which leave it out, may be far off."]}, "run_times": {"this_property": ["r²SCAN+rVV10 relaxation in a fixed cell, 9 runs (20 atoms, 80 k-points): from 37 s (4 steps) to 2.1 min (8 steps) on 16 vCPUs, summing to 10 min.", "r²SCAN+rVV10 single point with band energies, 3 runs (20 atoms, 18 k-points): from 9 s (bands at 19 k-points) to 19 s (bands at 53 k-points) on 16 vCPUs (Intel Xeon), summing to 46 s.", "Together these used 3.0 vCPU-hours."]}}